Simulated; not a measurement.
{"formula": "K2Y2SnS6", "space_group": "C2/m", "property": "refractive index and optical absorption", "method": {"name": "r²SCAN+rVV10 by independent particles, moved to HSE06's gap, without excitons, local fields, phonons or spin–orbit coupling", "program": "dft", "known_error": "In our tests on 54 crystals with direct gaps over 1.2 eV, it missed the refractive index measured below the gap by 3% on average, while Abbe numbers were about a quarter too high, and absorption near the edge was often only half the measured."}, "notes": ["The onsets share the error of HSE06's gap. In our tests on 150 semiconductors to which it gave 1 to 4 eV, HSE06 missed the measured gap by 0.3 eV on average, and was up to about 1 eV too narrow in ionic ones.", "The remaining notes are on the crystal's structure and ground state.", "The gap in r²SCAN+rVV10 is typically 20 to 30% too narrow, by our tests."], "values": {"refractive_index_at_long_wavelengths": 2.22, "electronic_permittivity": 4.92, "refractive_index_at_589_nm": 2.37, "refractive_index_at_589_nm_by_polarisation": {"perpendicular to the ab plane": 2.19, "along b": 2.46, "along a": 2.46}, "birefringence_at_long_wavelengths": 0.172, "birefringence_at_589_nm": 0.266, "abbe_number": null, "onset_of_direct_absorption_at_1_per_μm_eV": 2.72, "onset_above_band_gap_eV": 0.33, "onset_of_direct_absorption_at_10_per_μm_eV": 2.94, "direct_absorption_at_589_nm_per_μm": 0, "efficiency_of_an_ideal_solar_cell_0.5_μm_thick_by_direct_absorption_percent": 7.3}, "structure": {"cell": {"a": 6.79, "b": 11.692, "c": 7.788, "beta": 107.26}, "sites": [["K", "4g", 0, 0.1707, 0], ["Y", "4h", 0, 0.3329, 0.5], ["Sn", "2c", 0, 0, 0.5], ["S", "4i", 0.2454, 0, 0.3044], ["S", "8j", 0.2268, 0.1587, 0.6983]], "relaxed_in": "r²SCAN+rVV10", "starting_structure": "a calculated one from the Alexandria database"}, "ground_state": {"method": "r²SCAN+rVV10", "program": "dft", "energy_above_hull_meV_per_atom": 37, "magnetic_order": "none"}, "notes_on_the_results": {"notes": ["Every transition is moved up by 0.60 eV, which makes the least direct gap 2.71 eV, as in HSE06. The band gap in HSE06 is 2.39 eV, and without phonons nothing is absorbed between the two.", "The transition across r²SCAN+rVV10's least direct gap, at Γ, is allowed: its Kane energy 2|p|²/m is 1.32 eV, as a mean over polarisations. Another strong transition lies only 0.06 eV higher, and isn't counted.", "Some polarisation reaches 1 per μm at 2.71 eV, and at 2.96 eV all of them do, a spread of 0.25 eV. The first polarisation lies along b and the last perpendicular to the ab plane, 90° apart.", "Up to 10 eV, the mean ε₂, smoothed by 0.1 eV, has peaks of 3.2 at 3.1 eV, 4.7 at 5.1 eV, 5.7 at 5.8 eV and 11 at 7.2 eV.", "The mean index rises by 0.1948 from 656 to 486 nm, for an Abbe number of 7.1, which doesn't count, since the crystal absorbs at or near those wavelengths.", "Sunlight (AM1.5G) offers 7.7 mA/cm² above the band gap of 2.39 eV, of which a film 500 nm thick on a mirror, with no reflection at its front, absorbs 3.8 by direct transitions. With only the radiative loss of a perfect absorber with that gap, a film's efficiency would be 7.3%. With so indirect a gap a real film also absorbs with a phonon's help, as silicon does, and could be far more efficient."]}, "run_times": {"this_property": ["HSE06 single point with band energies (11 atoms, 36 k-points, bands at 5 k-points): 31 s on 16 vCPUs (Intel Xeon).", "r²SCAN+rVV10 single point with independent-particle optics (11 atoms, 63 k-points, 109 bands, k·p interpolation between the k-points): 1.7 min on 4 vCPUs (Intel Xeon).", "r²SCAN+rVV10 single point with independent-particle optics (11 atoms, 63 k-points, 1 k-point for the optics, 31 empty bands): 50 s on 4 vCPUs (Intel Xeon).", "Together these used 18 vCPU-minutes."]}}